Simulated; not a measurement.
{"formula": "PdSeBr2", "space_group": "P-1", "property": "electric field gradients and quadrupole couplings", "method": {"name": "r²SCAN+rVV10", "program": "dft", "known_error": "In our tests on 74 crystals, 83 quadrupole couplings of various elements lay typically 10% from the measured ones, and within 25% four times in five, though small ones can be far off."}, "notes": ["The gradients are for atoms at rest. Vzz is the tensor's principal value of largest size. A coupling is the size of eQVzz/h, for the isotope's tabulated quadrupole moment Q (Stone, IAEA, INDC(NDS)-0833, 2021). A site's number counts its element's sites in the structure's order."], "caution": "The crystal's structure or ground state is in some doubt; see the notes after the results.", "structure": {"cell": {"a": 4.019, "b": 6.687, "c": 8.222, "alpha": 69.68, "beta": 80.46, "gamma": 81.23}, "sites": [["Pd", "2i", 0.2401, 0.2447, -0.002], ["Se", "2i", 0.3447, 0.0034, 0.8313], ["Br", "2i", 0.1385, 0.467, 0.199], ["Br", "2i", 0.3225, 0.7965, 0.4277]], "relaxed_in": "r²SCAN+rVV10", "starting_structure": "a calculated one, made by putting other elements into a structure from the Materials Project or the Crystallography Open Database and relaxing it with the learned potential PET-OMat"}, "values": {"sites": {"Pd": {"Vzz_1e21_V_per_m2": null}, "Se": {"Vzz_1e21_V_per_m2": 42.4, "asymmetry": 0.09}, "Br1": {"Vzz_1e21_V_per_m2": -23.5, "asymmetry": 0.32, "Vzz_axis": "at 83° to its shortest bond (to Pd)", "isotope": "79Br", "quadrupole_coupling_size_MHz": 175, "highest_NQR_line_MHz": 89.1}, "Br2": {"Vzz_1e21_V_per_m2": 71.3, "asymmetry": 0.06, "Vzz_axis": "towards a neighbouring Se", "isotope": "79Br", "quadrupole_coupling_size_MHz": 532, "highest_NQR_line_MHz": 266}}}, "ground_state": {"method": "r²SCAN+rVV10", "program": "dft", "energy_above_hull_meV_per_atom": 8, "magnetic_order": "none"}, "notes_on_the_results": {"notes": ["In 10²¹ V/m², Vzz comes out as −6.02 (asymmetry 0.38) at Pd. That isn't given as a value, since it's what is left of large parts that cancel, on which our codes have disagreed.", "By Löwdin's projections, Br1's p orbital along the axis of Vzz holds 1.91 electrons, and the two across it 1.71 each on average; Br2's p orbital along the axis of Vzz holds 1.28 electrons, and the two across it 1.93 each on average. These counts move charge from anions to cations, so they compare only between sites with like neighbours, and to about 0.03 electron. In our tests such counts followed large changes of a gradient, but not always those of about 10%.", "The remaining notes are on the crystal's structure and ground state.", "In our tests on compounds of Rh, Ir, Pd, Pt or Au with oxygen or a halogen, so narrow a gap in r²SCAN+rVV10 was typically 45 to 65% narrower than HSE06's, which may itself be too wide."]}, "run_times": {"this_property": ["r²SCAN+rVV10 single point with electric field gradients (8 atoms, 200 k-points): 5 s on 16 vCPUs (AMD EPYC).", "r²SCAN+rVV10 single point (8 atoms, 200 k-points): 18 s on 16 vCPUs (Intel Xeon).", "Together these used 6.1 vCPU-minutes."]}}